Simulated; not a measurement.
{"formula": "Zn3(BO3)(PO4)", "space_group": "Cm", "property": "a calculation that gave no result", "of": {"calculation": "a search for hops corrected by DFT", "settings": {"ion": "Zn", "by": "interstitial", "directions": 1}}, "method": {"name": "a search for hops corrected by DFT, for the crystal as relaxed in r²SCAN", "program": "UPET 0.3.1, and the DFT code"}, "notes": ["The remaining notes are on the crystal's structure and ground state.", "The gap in r²SCAN is typically 20 to 30% too narrow, by our tests."], "structure": {"cell": {"a": 9.727, "b": 12.738, "c": 4.891, "beta": 119.86}, "sites": [["Zn", "4b", 0, 0.1089, 0], ["Zn", "4b", 0.02, 0.363, 0.9976], ["Zn", "4b", 0.1911, 0.2493, 0.6926], ["B", "4b", 0.3603, 0.287, 0.3623], ["P", "2a", 0.1953, 0, 0.6937], ["P", "2a", 0.6498, 0, 0.6013], ["O", "2a", 0.0482, 0, 0.3604], ["O", "2a", 0.1471, 0, 0.95], ["O", "2a", 0.5678, 0, 0.2373], ["O", "2a", 0.8303, 0, 0.7387], ["O", "4b", 0.0996, 0.4003, 0.7034], ["O", "4b", 0.2087, 0.2825, 0.3156], ["O", "4b", 0.2918, 0.1005, 0.7286], ["O", "4b", 0.3864, 0.2798, 0.1091], ["O", "4b", 0.4886, 0.294, 0.6638]], "relaxed_in": "r²SCAN", "starting_structure": "a measured one from the Crystallography Open Database"}, "ground_state": {"method": "r²SCAN", "program": "dft", "energy_above_hull_meV_per_atom": 5, "magnetic_order": "none"}, "notes_on_the_results": {"notes": ["No barrier is given for interstitial Zn, since DFT didn't settle the saddle in 10 steps from the learned potential's structure. The search ran in the learned potential PET-MAD, in a supercell of 48 atoms that repeats every 8.0 Å, with the crystal's lattice held. The interstitial is made by adding Zn²⁺, against a uniform background charge. As the potential relaxes it in this supercell, without DFT, the interstitial can rest in several forms. Form A is at (0.32, 0.10, 0.31), with 3 O at 2.14 to 2.30 Å, 1 B at 2.51 Å and 3 Zn at 2.74 to 3.11 Å. Form B, which is 0.15 eV higher, is at (0.83, 0.00, 0.30), with 2 O at 2.03 to 2.07 Å, 2 more O at 2.51 to 2.68 Å, 2 B at 2.66 to 2.75 Å and 3 P at 2.86 to 3.15 Å. Form C, which is 0.15 eV higher, is at (0.85, 0.50, 0.37), with 3 O at 2.00 to 2.30 Å, 3 more O at 2.37 to 2.51 Å and 3 P at 2.57 to 2.97 Å. In r²SCAN, form B is the lowest, and form A is 0.03 eV higher and form C is 0.14 eV higher. Energies are counted from the interstitial's lowest form, and the potential's values, in the same supercell, are in brackets. Those values, all of the potential's other figures below and the lengths of the hops come from structures that the potential relaxed and DFT didn't. The potential's figures are counted from its own lowest form, which it puts 0.15 eV below the one that is lowest in r²SCAN. The interstitial's hops calculated in r²SCAN are one from form B to form C, in which 2 atoms move together, by 3.26 and 3.24 Å, with its saddle at 0.97 eV (0.90); one from form B to form A, in which 2 atoms move together, by 3.24 and 2.69 Å, at 1.00 eV (0.92); one from form B to form C, in which 2 atoms move together, by 3.26 and 3.03 Å, at 1.01 eV (0.99); one from form B to form A, in which 2 atoms move together, by 3.03 and 2.69 Å, at 1.01 eV (0.99). DFT's steps broke off before they had settled the saddle at 1.00 eV, so that energy is only the last step's, and is no result. The potential's own energies, on structures that it relaxed and DFT didn't, give 0.99 eV in this supercell. Taken as they stand, DFT's give a path along c at 1.01 eV. That figure comes from a run that broke down, so it is no result. The potential's own figures are also in doubt, since the interstitial's forms shift against each other by 0.18 eV between supercells of 48 and 288 atoms. Within one search, any second potential only recalculates the energies, with no atom moved, and its figures aren't given here."]}, "run_times": {"this_calculation": ["The learned potential PET-MAD, relaxations and nudged elastic bands for an interstitial's hops, then single points of the smaller cell in PET-OMat (49 atoms, at least 54 paths, minima and saddles relaxed again with 289 atoms): 5.2 h on 16 vCPUs (AMD EPYC).", "The learned potential PET-MAD, finite-difference Hessian to precondition DFT's steps, 7 runs (49 atoms): 31 to 38 s each on 4 vCPUs, summing to 3.8 min.", "r²SCAN single point, 55 runs (49 atoms, 1 k-point, charged cell): 6 to 13 s each on 4 vCPUs (AMD EPYC), summing to 8.6 min.", "Together these used 85 vCPU-hours."]}}